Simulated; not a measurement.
{"formula": "Ti4W2Ge3C3", "space_group": "C2/c", "property": "Bader charges", "method": {"name": "r²SCAN, with Bader's analysis of the density", "program": "our DFT code", "known_error": "In our tests on over 100 crystals, our DFT code's and VASP's mean charges of an element differed by 0.01 e in the median, and by about 0.3 e at most, in perchlorates, where our DFT code's match a calculation with all the electrons."}, "notes": ["A Bader charge is not an oxidation state: in a salt it's usually smaller, and in an alloy it also counts how the atoms share the space.", "Our own script averages the atoms' charges, and gives any maximum of the density on a bond between two like atoms of a non-metal or metalloid to those atoms.", "Electrons between the atoms, as in an electride, count as an atom's unless the density has a maximum there.", "The values leave out spin–orbit coupling."], "values": {"mean_charges_e": {"Ti": 1.52, "W": 1.03, "Ge": -0.86, "C": -1.86}, "mean_basin_volumes_Å3": {"Ti": 9.1, "W": 14.2, "Ge": 19.7, "C": 11.5}}, "structure": {"cell": {"a": 9.298, "b": 5.392, "c": 13.013, "beta": 103.82}, "sites": [["Ti", "8f", 0.1139, 0.0804, 0.093], ["Ti", "8f", 0.2176, 0.0852, 0.4071], ["W", "8f", 0.0574, 0.414, 0.9147], ["Ge", "4e", 0, 0.9022, 0.25], ["Ge", "8f", 0.1603, 0.4243, 0.2499], ["C", "4c", 0.25, 0.25, 0], ["C", "8f", 0.0848, 0.2456, 0.5]], "relaxed_in": "r²SCAN", "starting_structure": "a calculated one from the Open Quantum Materials Database"}, "ground_state": {"method": "r²SCAN", "program": "our DFT code", "energy_above_hull_meV_per_atom": 35, "magnetic_order": "none"}, "run_times": {"this_property": ["Our DFT code, r²SCAN single point with Bader charges (24 atoms, 288 k-points): 32 s on 16 vCPUs (AMD EPYC)."]}}